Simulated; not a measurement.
{"formula": "ScNb3(PO4)6", "space_group": "R3", "property": "Seebeck coefficient against doping and temperature", "of": {"carriers": "electrons"}, "method": {"name": "Boltzmann equation at a constant relaxation time, on HSE06's bands with spin–orbit coupling, as our own script fitted them to its levels and r²SCAN's", "program": "The DFT code and BoltzTraP2 26.3.1", "known_error": "In our only tests with gaps over 1 eV in r²SCAN, on three oxides and TiCoSb, whose gaps reach 2.2 eV, it fell short of all 14 measured coefficients, typically by a third."}, "notes": ["BoltzTraP2 interpolated the bands from 39 k-points that symmetry leaves distinct, and misses further points near the edges by about 4 meV.", "Each mass is that of one parabolic band with as many electrons and the same conductivity or Seebeck coefficient.", "The values without an axis are for grains of all orientations side by side.", "While one sign of carrier conducts, the coefficient depends on how the relaxation time changes with energy, and not on its length. The second set of values has scattering in proportion to the density of states, which in doped crystals missed measurements by more, nearly always falling short, and sometimes had the wrong sign.", "The highest power factor is sought among the dopings of 10¹⁷ to 10²¹ per cm³ that give the coefficient the carriers' own sign, and leave the Fermi level within 0.5 eV of the gap.", "Doping only moves the Fermi level in the static crystal's bands, which is crude at 10²¹ per cm³. Phonon drag and polarons are left out, and whether the crystal can be so doped or so heated isn't calculated.", "The remaining notes are on the crystal's structure and ground state.", "In a wide-gap oxide of Ti, V, Nb, Ta, Mo or W, the gap in r²SCAN is typically 0 to 15% below the measured edge of absorption, by our tests."], "caution": "Some of these results are doubtful; see the notes after them.", "structure": {"cell": {"a": 8.711, "c": 22.329}, "sites": [["Sc", "3a", 0, 0, 0.001], ["Nb", "3a", 0, 0, 0.2197], ["Nb", "3a", 0, 0, 0.5017], ["Nb", "3a", 0, 0, 0.7189], ["P", "9b", 0.0516, 0.3858, 0.7764], ["P", "9b", 0.0561, 0.6724, 0.2777], ["O", "9b", 0.0254, 0.8317, 0.2695], ["O", "9b", 0.0503, 0.2128, 0.0566], ["O", "9b", 0.0478, 0.2071, 0.7667], ["O", "9b", 0.1462, 0.4761, 0.1217], ["O", "9b", 0.1539, 0.668, 0.2211], ["O", "9b", 0.161, 0.4708, 0.8335], ["O", "9b", 0.1642, 0.7167, 0.6179], ["O", "9b", 0.1806, 0.7161, 0.3321]], "relaxed_in": "r²SCAN", "starting_structure": "a guess, made by putting other elements into another crystal's structure, and relaxing or resizing it with learned potentials"}, "values": {"net_doping_per_cm3": [1e+18, 1e+19, 1e+20, 1e+21], "seebeck_coefficient_microvolt_per_K": {"300 K": [-730, -531, -332, -131], "600 K": [-772, -573, -374, -173], "900 K": [-795, -597, -398, -197]}, "seebeck_coefficient_with_scattering_by_density_of_states_microvolt_per_K": {"300 K": [-704, -506, -310, -128], "600 K": [-768, -569, -371, -173], "900 K": [-793, -594, -396, -195]}, "seebeck_coefficient_by_axis_microvolt_per_K": {"a": {"300 K": [-730, -532, -333, -129], "600 K": [-767, -568, -369, -167], "900 K": [-789, -591, -392, -190]}, "c": {"300 K": [-728, -530, -332, -137], "600 K": [-784, -586, -388, -189], "900 K": [-810, -611, -413, -213]}}, "conductivity_over_relaxation_time_1e18_per_ohm_m_s": {"300 K": [0.0037, 0.037, 0.36, 3.1], "600 K": [0.0023, 0.023, 0.23, 2.0], "900 K": [0.0016, 0.016, 0.16, 1.4]}, "conductivity_over_relaxation_time_by_axis_1e18_per_ohm_m_s": {"a": {"300 K": [0.0041, 0.041, 0.4, 3.4], "600 K": [0.0025, 0.025, 0.24, 2.1], "900 K": [0.0017, 0.017, 0.17, 1.5]}, "c": {"300 K": [0.003, 0.03, 0.29, 2.4], "600 K": [0.0019, 0.019, 0.19, 1.7], "900 K": [0.0015, 0.015, 0.15, 1.3]}}, "fermi_level_above_the_conduction_band_bottom_eV": {"300 K": [-0.17, -0.11, -0.05, 0.02], "600 K": [-0.39, -0.27, -0.15, -0.02], "900 K": [-0.62, -0.44, -0.26, -0.07]}, "conductivity_mass_in_electron_masses": {"300 K": [7.6, 7.6, 7.7, 9.2], "600 K": [12, 12, 12, 14], "900 K": [17, 17, 18, 19]}, "seebeck_mass_in_electron_masses": {"300 K": [6.2, 6.2, 6.1, 5.1], "600 K": [4.3, 4.3, 4.3, 3.8], "900 K": [3.5, 3.5, 3.4, 3.1]}, "highest_power_factor_over_relaxation_time_1e10_W_per_m_K2_s": {"300 K": 6.3, "600 K": 6.2, "900 K": 5.6}, "doping_at_that_power_factor_per_cm3": {"300 K": 5e+20, "600 K": 8e+20, "900 K": 1e+21}, "seebeck_coefficient_at_that_power_factor_microvolt_per_K": {"300 K": -192, "600 K": -197, "900 K": -201}, "gap_of_these_bands_eV": 4.55}, "ground_state": {"method": "r²SCAN", "program": "dft", "energy_above_hull_meV_per_atom": 0, "magnetic_order": "none"}, "notes_on_the_results": {"notes": ["The electrons are so heavy that they may hop rather than move in bands, which the calculation assumes.", "The bands are r²SCAN's, corrected by a fit to HSE06's own levels at 34 k-points. Near the edges the fit misses a point that is left out of it by about 1 meV, on average.", "The bands have a gap of 4.55 eV, against a gap of 3.47 eV in r²SCAN with spin–orbit coupling.", "Within 0.3 eV of their bottom, the conduction bands have minima at the zone-boundary point k = (0, 0, 1.5) (one valley), at Γ (one valley, in one spin–orbit branch, 0.02 eV higher), at Γ (one valley, 0.04 eV higher), at Γ (one valley, 0.13 eV higher) and further off at other points. Here k is in the reciprocal axes of the conventional cell. Valleys with a barrier of under 15 meV between them count as one. Where the coupling parts the spins, a valley that is named for a point may lie beside it."]}, "run_times": {"this_property": ["r²SCAN+SOC single point with band energies, 3 runs (34 atoms, 25 k-points): from 25 s (bands at 4 k-points) to 2.4 min (bands at 49 k-points) on 16 vCPUs (Intel Xeon), summing to 4.2 min.", "Gaussian-process model of a hybrid's correction to the bands, 3 runs: 1 to 2 s each on 4 vCPUs (AMD EPYC), summing to 5 s.", "HSE06+SOC single point with band energies, 4 runs (34 atoms, 2×2×2 k-mesh, light settings): from 6.0 min (bands at 6 k-points) to 9.2 min (bands at 9 k-points) on 32 vCPUs (Intel Xeon), summing to 29 min.", "BoltzTraP2, band interpolation and Boltzmann transport (34 atoms, 48 bands, 39 irreducible k-points): 7 s on 4 vCPUs (AMD EPYC).", "BoltzTraP2, band interpolation and search for valleys (34 atoms, 48 bands, 39 irreducible k-points): 2 s on 4 vCPUs (AMD EPYC).", "Together these used 16 vCPU-hours."]}}